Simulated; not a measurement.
{"formula": "Hg5TeSe4", "space_group": "P3m1", "property": "Bader charges", "method": {"name": "r²SCAN+rVV10, with Bader's analysis of the density", "program": "our DFT code", "known_error": "In our tests on over 100 crystals, our DFT code's and VASP's mean charges of an element differed by 0.01 e in the median, and by about 0.3 e at most, in perchlorates, where our DFT code's match a calculation with all the electrons."}, "notes": ["Sites are numbered by element in the order of the structure's list, and are given only where an element's atoms differ by 0.05 e or more.", "A Bader charge is not an oxidation state: in a salt it's usually smaller, and in an alloy it also counts how the atoms share the space.", "Our own script averages the atoms' charges, and gives any maximum of the density on a bond between two like atoms of a non-metal or metalloid to those atoms.", "Electrons between the atoms, as in an electride, count as an atom's unless the density has a maximum there.", "The values leave out spin–orbit coupling."], "caution": "The crystal's structure or ground state is in some doubt; see the notes after the results.", "values": {"mean_charges_e": {"Hg": 0.38, "Te": -0.16, "Se": -0.44}, "charges_of_unlike_sites_e": {"Hg1": 0.44, "Hg2": 0.44, "Hg3": 0.44, "Hg4": 0.38, "Hg5": 0.38, "Hg6": 0.44, "Hg7": 0.44, "Hg8": 0.44, "Hg9": 0.21, "Hg10": 0.22}, "mean_basin_volumes_Å3": {"Hg": 27.8, "Te": 37.2, "Se": 31.2}}, "structure": {"cell": {"a": 4.396, "c": 36.018}, "sites": [["Hg", "1a", 0, 0, 0], ["Hg", "1a", 0, 0, 0.1952], ["Hg", "1a", 0, 0, 0.3903], ["Hg", "1a", 0, 0, 0.586], ["Hg", "1a", 0, 0, 0.7934], ["Hg", "1b", "1/3", "2/3", 0.0976], ["Hg", "1b", "1/3", "2/3", 0.2927], ["Hg", "1b", "1/3", "2/3", 0.4878], ["Hg", "1b", "1/3", "2/3", 0.6958], ["Hg", "1b", "1/3", "2/3", 0.903], ["Te", "1a", 0, 0, 0.6645], ["Te", "1a", 0, 0, 0.8717], ["Se", "1a", 0, 0, 0.0741], ["Se", "1a", 0, 0, 0.2693], ["Se", "1a", 0, 0, 0.4646], ["Se", "1b", "1/3", "2/3", 0.1717], ["Se", "1b", "1/3", "2/3", 0.367], ["Se", "1b", "1/3", "2/3", 0.5622], ["Se", "1b", "1/3", "2/3", 0.7693], ["Se", "1b", "1/3", "2/3", 0.9764]], "relaxed_in": "r²SCAN+rVV10", "starting_structure": "a calculated one from the Alexandria database"}, "ground_state": {"method": "r²SCAN+rVV10", "program": "our DFT code", "energy_above_hull_meV_per_atom": 34, "magnetic_order": "none"}, "notes_on_the_results": {"notes": ["The remaining notes are on the crystal's structure and ground state.", "The ground state's bands, in r²SCAN+rVV10, touch or overlap only slightly, and that functional can close a real gap."]}, "run_times": {"this_property": ["Our DFT code, r²SCAN+rVV10 single point with Bader charges (20 atoms, 225 k-points): 58 s on 16 vCPUs (AMD EPYC)."]}}